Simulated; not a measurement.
{"film": "amorphous In–Ga–Zn oxide (In:Ga:Zn = 1:4:1)", "defect": "one added O", "series": "Added O atoms in amorphous In–Ga–Zn oxide (In:Ga:Zn = 1:4:1), from site to site", "method": "Plane-wave PAW DFT in our DFT code, at the one k-point (¼, ¼, ¼) and at the film's own fixed lattice. r²SCAN found the structures, with the middle of a smooth cutoff at 330 eV in the searches and then at 540 eV. HSE06, DD-PBE0 and HISS are single points at those structures, at 510 eV. DD-PBE0 has 1/ε∞ = 0.294 of exact exchange, by the film's calculated ε∞, and HISS is a double range-separated hybrid. An even number of electrons was relaxed without spin, and then tested for a lower magnetic state in r²SCAN, but in the hybrids only at a peroxide's saddles with a narrow gap. \"HSE06, relaxed\" is no single point, but has each structure converged again in HSE06. At each charge DFT relaxed starting structures about the site. Where a first round of those gave a form of the wanted sort, with an even number of electrons, a learned potential proposed more. The lowest form of that sort was taken, which needn't be the lowest in the cell. Where hops were searched, it then settled, step by step, into any lower minimum that it reaches with its charge kept, either over less than 0.2 eV or, if that minimum is no hop away, by a way no higher than its lowest hop. The film wasn't annealed about it. At −2 the added O is an oxide ion like the rest, and is taken to be the one that is left over when all O are matched to the perfect film's sites by the least movement. At 0 two O are bonded, as a peroxide. The first starts lay within about 3.5 Å of the chosen O, and were followed wherever they relaxed to. The charge −1, which has one hole within 4.2 Å of the added O, was searched from their forms. A single hole counts as trapped if two atoms have at least 0.45 of its spin in r²SCAN, by Hirshfeld's moments. r²SCAN tends to spread a hole, and to distort the film too little about it. It may find none where a hybrid would, and the hybrids' single points may bind one too weakly. That, or a missed form, would make the correlation energy U too low. So a hole was also relaxed in HSE06 directly, with the metals pushed back from one O near the defect, and the spin set there. It began from r²SCAN's lowest minimum, or from the form with no hole, and r²SCAN's starts may include its result. In \"HSE06, relaxed\", levels and comparisons between sites take the lower of the two forms, unless that hole went over 4.2 Å away. Where it's over 0.1 eV the lower, those comparisons leave out the other methods' values that involve this charge, as a film's means always do. They leave out those values in every method where HSE06's hole didn't stay at the defect, and r²SCAN's lies over 0.2 eV above one that spread or went elsewhere. A formation energy has the Fermi level at the same method's conduction edge, counts O from ½O₂ at rest, and has Kumagai and Oba's correction for a charge's images. A level (q/q′) is the Fermi level at which those charges' lowest forms tie. Unless they say otherwise, levels are counted from the same method's conduction edge in the perfect cell, with its atoms at rest, so a positive one is in the band. The valence edge is that cell's highest filled level, and a level under it means that the holes would rather be in the band. Two charges' forms may lie at different places, and what is calculated from both then includes the energy of that move. The edges are from a 2×2×2 mesh through Γ. Electrons that spread over more than a quarter of the atoms are the band's, and give no value. Atoms' charges and spins, lengths and harmonic wavenumbers are r²SCAN's, the last with all but the defect's own atoms held. A free energy adds the ideal gases, those atoms' modes and an O₂'s spin states, less the chosen O's three modes for each O of the film that those atoms include or replace, and no other change in the film's vibrations or edges. To see whether the glass itself had relaxed, each of r²SCAN's forms was undone and relaxed, which can miss a gain. A form one hop away wasn't, and may include one. It's the end of a hop that was recorded, and others may end lower. In, Ga and Zn count as bonded to O, F or N within 2.65, 2.35 and 2.5 Å, and to Cl within 0.35 more. Two anions are bonded within 2.1 Å, or 2.3 with Cl. A metal's count of O leaves out an added O₂. Its bond to O is broken or made if it passes that length by 0.15 Å on both sides. Coordinates are in Å from the middle of the defect's anions, or from the O that has most of a lone hole, as are a form's distances to the chosen site and to other forms. The film's change leaves out any atom that is added or taken out, with its bonds.", "film's_making": "The film is modelled by 8 cubic, periodic and stoichiometric cells of 174 atoms, with no surface and no hydrogen of their own. A learned potential cooled each from a melt, at 10 K/ps from 1,900 to 700 K, at no pressure. r²SCAN relaxed the cells to zero pressure, though a cube keeps a shear stress of about 1 GPa, and aged them: it put a vacancy (neutral, and +2) or a proton at each O, or a hydride beside each metal atom, relaxed, undid that and relaxed again, and kept any form that was over 0.04 eV lower with no O–O or metal–metal bond. A wider search can still find lower ones. A sputtered or ALD film isn't made so, and its structure may differ.", "known_errors": "At 30 sites of ten such defects in three compositions, r²SCAN's search was repeated with up to twice the starts and other random shakes. Of their 55 forms, 51 kept their energy within 0.05 eV. The other four differed by 0.3 to 0.5 eV (20 to 35% of r²SCAN's mean gap), two each way, so a search can miss a lower form. In cells four times as large, relaxed again in r²SCAN at the lower cutoff and with no new search, 55 formation energies moved by 0.13 eV, and 39 levels by 0.12 (root mean squares; both about 9% of that gap). Those of charged added O, of two holes and of two trapped electrons moved by up to 0.5. At the same structures, 16 r²SCAN levels differed in VASP by 0.04 eV, and 47 formation energies by 0.08 (root mean squares; 3 and 6% of that gap). From each method's conduction edge, 27 two-electron levels of added O, and of N, F or Cl in an O's place, lay on average 0.60 eV higher in r²SCAN than in the RPA with G₀W₀'s edge, and 0.42 higher in HSE06 (20 and 14% of G₀W₀'s gap). DD-PBE0's and HISS's differed from the RPA's by 2 and 4% of it (root mean squares).", "lab_check": "No energy or level of this defect in an amorphous film was compared with a measurement, so those and their trends with composition are unchecked. We found no sound measured energy of a peroxide of In, Ga or Zn. In crystals, the enthalpies of making Li₂O₂, SrO₂ and BaO₂ from their metals' oxides and O₂ were compared with measured ones, at 298 K and with r²SCAN's harmonic modes. HSE06's were too high by 0.29 eV for each added O (a root mean square; 49% of their size), which misses our bar of 0.2 eV, DD-PBE0's by 49%, HISS's by 41% and r²SCAN's by 27%. HSE06's changes between metals were off by 17% of the measured changes, within our bar of 50%. HSE06's gap of amorphous InGaZnO₄ is 21% under measured ones, and DD-PBE0's and HISS's are 8 to 9% over.", "cell": {"atoms": "In12 Ga48 Zn12 O102", "side_Å": 12.89, "film's_density_g/cm³": 5.53}, "site": "cell 7, site 170, an O that was chosen at random, apart from its cell's others", "cell's_gap_eV": {"r²SCAN": 1.79, "HSE06": 2.99, "DD-PBE0": 4.14, "HISS": 3.94, "HSE06, relaxed": 3.04}, "calculated_static_permittivity_in_the_correction": 11.9, "charges": [{"charge": "0", "starting_structures": "48", "it_is": "a peroxide ion", "bonds": ["O–O at 1.466 Å"], "its_anions": [{"atom": "O", "its_metals_(and_how_many_O_each_has)": "Ga at 2.03 Å (5 O), Ga at 2.10 Å (5 O)", "Bader_charge_e": -0.71}, {"atom": "O", "its_metals_(and_how_many_O_each_has)": "Zn at 2.03 Å (5 O), In at 2.17 Å (5 O), In at 2.25 Å (6 O)", "Bader_charge_e": -0.73}], "from_the_chosen_site_Å": 3.57, "film's_change": {"furthest_move": "O by 0.53 Å", "move_over_0.5_Å": "1 O", "bonds_broken": "1 Ga–O"}, "atoms_within_3.5_Å_xyz": "O -0.01 -0.66 0.33; O 0.01 0.66 -0.33; Zn -1.27 1.84 0.69; In 1.86 1.32 0.77; Ga -0.67 -2.18 -0.84; In 1.00 0.31 -2.22; Ga -1.56 -1.10 1.67; O 2.54 -0.33 -0.74; O 0.27 -1.60 -2.39; O -2.23 0.58 1.76; O -2.29 -1.89 0.14; Zn 2.23 -1.90 0.57; O 0.39 2.32 1.85; O 2.21 -0.37 2.01; O -2.69 1.08 -0.89; O 0.60 -3.04 0.21; O -0.32 -1.72 2.86; O 1.94 2.61 -0.97; O -0.58 1.33 -3.16", "its_own_atoms'_wavenumbers_cm⁻¹": [928, 543, 392, 385, 344, 269], "formation_energy_eV": {"r²SCAN": 0.76, "HSE06": 0.91, "DD-PBE0": 0.88, "HISS": 0.8}, "to_add_for_a_free_energy_eV": {"against": "0.2 bar of O₂"}}, {"charge": "−1", "starting_structures": "8", "its_anions": [{"atom": "O", "its_metals_(and_how_many_O_each_has)": "Ga at 1.89 Å (4 O), Zn at 2.00 Å (5 O), In at 2.33 Å (6 O)", "Bader_charge_e": -0.87, "spin": 0.7}], "atoms_with_at_least_0.1_of_the_hole's_spin": [{"atom": "O", "its_metals_(and_how_many_O_each_has)": "Ga at 1.89 Å (4 O), Zn at 2.00 Å (5 O), In at 2.33 Å (6 O)", "Bader_charge_e": -0.87, "spin": 0.7, "is_the_defect's_own_atom": true}, {"atom": "O", "its_metals_(and_how_many_O_each_has)": "Ga at 1.83 Å (4 O), Zn at 1.90 Å (4 O), Ga at 1.91 Å (6 O)", "Bader_charge_e": -1.27, "spin": 0.1, "from_the_first_Å": 2.63, "is_the_defect's_own_atom": false}], "from_the_chosen_site_Å": 2.87, "film's_change": {"furthest_move": "Zn by 1.56 Å", "move_over_0.5_Å": "1 Zn, 3 O and 2 Ga", "bonds_broken": "1 In–O, 3 Ga–O and 3 Zn–O", "bonds_made": "2 Ga–O and 2 Zn–O"}, "atoms_within_3.5_Å_xyz": "O 0.00 0.00 0.00; Ga -0.22 -1.82 0.44; Zn -0.10 1.94 -0.50; In 1.64 -0.30 -1.63; O 2.44 0.89 0.00; O -1.41 -2.01 -0.94; O 1.42 -2.26 -0.32; O 1.00 -0.01 2.54; O -2.08 1.84 -0.52; O 0.53 1.38 -2.41; O -0.58 2.43 1.58; O -0.73 -2.20 2.16; Ga -0.35 1.20 2.93; Ga 2.61 0.46 1.81; O -2.05 0.58 2.55; Ga -2.58 1.82 1.25; O 0.65 -1.60 -2.96", "formation_energy_eV": {"r²SCAN": -0.38, "HSE06": -0.2, "DD-PBE0": -0.72, "HISS": -0.77, "HSE06, relaxed": -0.24}, "of_which_the_images'_correction_in_r²SCAN_eV": 0.07, "the_hole_as_it_relaxed_in_HSE06_directly,_with_that_method's_lengths_and_spins": {"its_anions": [{"atom": "O", "its_metals_(and_how_many_O_each_has)": "Ga at 1.90 Å (4 O), Zn at 2.04 Å (5 O), In at 2.38 Å (6 O)", "spin": 0.82}], "atoms_with_at_least_0.1_of_the_hole's_spin": [{"atom": "O", "its_metals_(and_how_many_O_each_has)": "Ga at 1.90 Å (4 O), Zn at 2.04 Å (5 O), In at 2.38 Å (6 O)", "spin": 0.82, "is_the_defect's_own_atom": true}], "from_the_chosen_site_Å": 2.85, "from_the_other_charges'_forms_Å": {"0": 5.0, "−2": 0.3}, "film's_change": {"furthest_move": "Zn by 1.55 Å", "move_over_0.5_Å": "1 Zn, 3 O and 2 Ga", "bonds_broken": "1 In–O, 3 Ga–O and 3 Zn–O", "bonds_made": "2 Ga–O and 2 Zn–O"}, "formation_energy_eV": {"HSE06, relaxed": -0.24}}}, {"charge": "−2", "starting_structures": "48", "it_is": "an oxide ion", "its_anions": [{"atom": "O", "its_metals_(and_how_many_O_each_has)": "Ga at 1.81 Å (4 O), Zn at 1.87 Å (4 O), In at 2.11 Å (6 O)", "Bader_charge_e": -1.3}], "from_the_chosen_site_Å": 3.0, "film's_change": {"furthest_move": "Zn by 1.60 Å", "move_over_0.5_Å": "1 Zn, 5 O and 2 Ga", "bonds_broken": "1 In–O, 3 Ga–O and 3 Zn–O", "bonds_made": "1 In–O, 2 Ga–O and 2 Zn–O"}, "atoms_within_3.5_Å_xyz": "O 0.00 0.00 0.00; Ga -0.38 -1.68 0.53; Zn -0.28 1.84 -0.18; In 1.49 -0.30 -1.46; O 1.24 -2.37 -0.14; O 2.58 0.79 0.14; O -1.58 -2.18 -0.76; O 0.52 1.35 -2.51; O 0.88 -0.05 2.77; O -2.26 1.81 -0.30; O -0.77 2.38 1.82; Ga 2.46 0.40 1.95; O 0.48 -1.66 -2.77; O -0.87 -2.21 2.26; Ga -0.49 1.12 3.13", "its_own_atoms'_wavenumbers_cm⁻¹": [759, 460, 244], "highest_filled_Kohn–Sham_level,_where_it's_over_the_valence_edge_and_lies_at_the_defect,_from_the_conduction_edge_eV": {"r²SCAN": -1.43, "HSE06": -2.58, "DD-PBE0": -3.73}, "formation_energy_eV": {"r²SCAN": -1.83, "HSE06": -2.05, "DD-PBE0": -3.05, "HISS": -3.07, "HSE06, relaxed": -2.11}, "of_which_the_images'_correction_in_r²SCAN_eV": 0.37, "to_add_for_a_free_energy_eV": {"against": "0.2 bar of O₂"}}], "between_the_charges'_forms_in_r²SCAN_Å": {"0 and −1": 5.0, "0 and −2": 5.1, "−1 and −2": 0.3}, "levels_from_the_conduction_edge_eV": {"(0/−2)": {"r²SCAN": -1.3, "HSE06": -1.48, "DD-PBE0": -1.97, "HISS": -1.94}, "(0/−1)": {"r²SCAN": -1.14, "HSE06": -1.11, "DD-PBE0": -1.6, "HISS": -1.57}, "(−1/−2)": {"r²SCAN": -1.45, "HSE06": -1.85, "DD-PBE0": -2.33, "HISS": -2.31, "HSE06, relaxed": -1.87}}, "those_levels_over_the_valence_edge_eV": {"(0/−2)": {"r²SCAN": 0.49, "HSE06": 1.51, "DD-PBE0": 2.18, "HISS": 2.0}, "(0/−1)": {"r²SCAN": 0.64, "HSE06": 1.88, "DD-PBE0": 2.54, "HISS": 2.37}, "(−1/−2)": {"r²SCAN": 0.33, "HSE06": 1.14, "DD-PBE0": 1.81, "HISS": 1.63, "HSE06, relaxed": 1.17}}, "correlation_energy_U,_the_second_electron's_level_less_the_first's_eV": {"r²SCAN": -0.31, "HSE06": -0.74, "DD-PBE0": -0.73, "HISS": -0.74}, "stablest_of_these_charges_at_the_conduction_edge,_before_any_hop": {"r²SCAN": "−2", "HSE06": "−2", "DD-PBE0": "−2", "HISS": "−2"}, "those_methods_agree_on_it": true, "notes": ["At charge 0, relaxing in HSE06 led to another structure, with a move of 0.6 Å, so that has no value."], "note_on_the_runs": "A run of rough relaxations has up to four, with the time of all and the steps of the longest.", "run_times": ["rough r²SCAN relaxations of a search, in our DFT code, 39 runs (174 to 175 atoms): 181 to 2,150 s each on 4 vCPUs (AMD EPYC, Intel Xeon).", "relaxations with a learned potential, and not DFT, 2 runs (175 atoms): 5 s each on one shared H100.", "r²SCAN relaxation and single point, in our DFT code, 5 runs (174 to 175 atoms): 188 to 549 s each on 8 vCPUs (AMD EPYC, Intel Xeon).", "single points in HSE06, DD-PBE0, HISS, with the search for lower states, in our DFT code, 3 runs (175 atoms): 39 to 95 s each on one H100.", "HSE06 relaxation and single point, in our DFT code, 4 runs (175 atoms): 21 to 51 s each on one H100.", "r²SCAN force constants by finite differences, in our DFT code, 3 runs (174 to 175 atoms): 170 to 424 s each on 8 vCPUs (AMD EPYC, Intel Xeon).", "the molecule O₂ in each method, in our DFT code (2 atoms): 68 s on one H200.", "rough r²SCAN relaxations of a search, in our DFT code (174 atoms): 8 s on one H200.", "r²SCAN relaxation and single point, in our DFT code (174 atoms): 13 s on one H200.", "single points in HSE06, DD-PBE0, HISS, with the search for lower states, in our DFT code (174 atoms): 37 s on one H200.", "HSE06 relaxation and single point, in our DFT code (174 atoms): 23 s on one H200.", "single points in r²SCAN, HSE06, DD-PBE0, HISS, with the search for lower states, in our DFT code (174 atoms): 114 s on one H200.", "single points in HSE06, with the search for lower states, in our DFT code (174 atoms): 35 s on one H200."]}